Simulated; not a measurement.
{"formula": "ZnGaON", "space_group": "Pca2_1", "property": "point defect", "of": {"defect": "N on O's site"}, "method": {"name": "HSE06 supercell at one k-point, with the atoms held where r²SCAN left them after a search in PBEsol, and corrected for its size", "program": "VASP 6.6.1, with our DFT code for the band gap and the permittivities, and pydefect 0.10.1 for the correction"}, "notes": ["Charges from +1 to −1 were calculated, in a supercell of 64 atoms whose images lie 10.0 Å apart. There, at one mean-value k-point, away from Γ, VASP relaxed nine defect structures with PBEsol, and then, with r²SCAN, the best at each charge that the defect held. A relaxation stops, often at its first step in the second functional, once it is predicted to gain under 4 meV more in the first or 8 meV in the second, and that gain is counted. One that runs out of steps may have up to 50 meV left. The size correction (after Kumagai and Oba) uses a static permittivity of 9.0 to 10.6 by axis.", "Each charge's spin was chosen at a k-point that splits degenerate levels, and in PBEsol unless another came close there, so a higher one may be the true one. Only the nearest neighbours are listed, so longer bonds may be left out.", "The remaining notes are on the crystal's structure and ground state.", "The gap of an oxide of Zn, Cd, In or tetravalent Sn in r²SCAN is often half the real one."], "caution": "Some of these results are doubtful; see the notes after them.", "structure": {"cell": {"a": 5.561, "b": 6.41, "c": 5.206}, "sites": [["Zn", "4a", 0.0792, 0.1336, 0], ["Ga", "4a", 0.0876, 0.6168, 0.0008], ["O", "4a", 0.0735, 0.1325, 0.3904], ["N", "4a", 0.0905, 0.6184, 0.3694]], "relaxed_in": "r²SCAN", "starting_structure": "a calculated one from the Open Quantum Materials Database"}, "values": {"host_band_gap_eV": 2.68, "stable_charges": [0, -1], "further_charges_may_be_stable": true, "transition_levels": [{"charges": "0/-1", "above_valence_band_eV": 0.86, "below_conduction_band_eV": 1.82}]}, "ground_state": {"method": "r²SCAN", "program": "our DFT code", "energy_above_hull_meV_per_atom": 10, "magnetic_order": "none"}, "notes_on_the_results": {"notes": ["VASP then ran HSE06 on four of the defect's structures and on the perfect cell, with the atoms held. Those are the states that were stable in r²SCAN or might become so, and the hybrid hasn't tested any other charge. The valence-band top is the perfect cell's highest level, moved by r²SCAN's step from its k-point to the true top, and the gap of 2.7 eV is HSE06's by our DFT code.", "A carrier is widely spread in the hybrid. In so small a cell its exchange with itself and the size correction then make its level too deep, so that isn't settled.", "A charge of +1 isn't counted, since its last carriers are probably the band's own, which only so small a cell holds near the defect.", "As the Fermi level rises through the gap, the defect's charge seems to go from +1 to 0, then −1. (+1/0) isn't settled, and came out 0.02 eV above the valence-band top and 2.66 eV below the conduction-band bottom. (0/−1) lies 0.86 eV above the valence-band top and 1.82 eV below the conduction-band bottom.", "Counting from the valence-band top, the study from r²SCAN's energies, in the same gap, has (0/−1) at 1.06 eV.", "At a charge of −1, it has 1 Ga at 1.89 Å and 3 Zn at 1.91 to 1.94 Å, where O had 1 Ga at 1.93 Å and 3 Zn at 1.99 to 2.03 Å. At a charge of 0, with one unpaired electron and 48% of the atoms' spin on one N, it has 1 Ga at 1.93 Å and 3 Zn at 1.95 to 2.01 Å, where O had 1 Ga at 1.93 Å and 3 Zn at 1.99 to 2.03 Å. At a charge of +1, with two unpaired electrons, it has 3 Zn at 1.96 Å and 1 Ga at 1.95 Å, where O had 1 Ga at 1.93 Å and 3 Zn at 1.99 to 2.03 Å.", "At a charge of +1, HSE06 leaves a force of 0.7 eV/Å, net of any in the perfect cell, on an atom, so that state might gain up to some tenths of an eV by relaxing. At a charge of +1 a carrier has a wide orbital, which in so small a cell gains up to 0.18 eV too much by exchange with itself, so it may be bound that much less.", "HSE06 often makes so wide a gap too narrow, by a few tenths of an eV or, in the widest, by over 2 eV, so levels may lie further from one edge or both than is given, and one just inside the true gap may be missed.", "The remaining notes are on the crystal's structure and ground state.", "The crystal lies 10 meV per atom above another structure of this formula, one from our own calculations in space group P3m1."], "on_the_method": {"known_error": "This sort of defect wasn't checked systematically, but donors' levels deeper than 0.1 eV were 0.3 eV from measured ones on average, and anion vacancies' 0.5 eV."}}, "run_times": {"this_property": ["Our DFT code, r²SCAN single point (16 atoms, 48 k-points): 11 s on 4 vCPUs (AMD EPYC).", "Our DFT code, HSE06 single point (16 atoms, 54 k-points): 50 s on 16 vCPUs (AMD EPYC).", "Our DFT code, r²SCAN single point with band energies (16 atoms, 108 k-points, bands at 4 k-points): 19 s on 4 vCPUs (AMD EPYC).", "Our DFT code, r²SCAN DFPT Γ-point phonons, permittivity and Born charges with their ground state (16 atoms, 96 k-points, further k-points of its own for the field's response): 70 s on 16 vCPUs (AMD EPYC).", "pydefect, finite-size charge corrections, 15 runs: 2 to 3 s each on 4 vCPUs (AMD EPYC), summing to 39 s.", "Its runs, timed or not, include those on the perfect crystal, and the semilocal search for the defect's structures."]}}